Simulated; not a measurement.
{"formula": "AgTe3", "space_group": "I4/mmm", "property": "orbital make-up of the electronic states", "method": {"name": "r²SCAN+rVV10, with Löwdin's projections of the states", "program": "our DFT code", "known_error": "In our tests on 61 crystals, our DFT code and VASP agreed within 0.05 eV on a centre and 1 point on a share nine times in ten, but another choice of orbitals often changes a share by 10 to 60% of itself, and typically moves a centre by 0.1 eV, or by 0.3 for an early metal's d and 0.7 for a metal's p."}, "notes": ["Our DFT code projects the states on free atoms' orbitals, made orthogonal by Löwdin's method, and our own script averages over energy, so counts and shares are approximate.", "A shell's centre is the mean energy of the middle 80% of its filled states, over all its element's atoms, and its marks are the means around their 10% and 90% points. Its count includes its share of the bonds, so a formally empty shell has one too.", "Energies are from the Fermi level, and states are counted down to −12 eV, or −17 for Te 5s and Te 5p. A shell may have gaps between its marks, so its centre is a mean and needn't be a level. Weight in a distant band can pull a mark far out, and the centre too.", "Densities of states are of both spins, and are converged to about 5%, except beside narrow peaks and in dips. Those at the Fermi level are averaged over about 0.1 eV, so beside a steep edge they take in its tail.", "The rest of the states lies in shells that aren't named, such as most elements' outer s, or in no orbital, as between the atoms. Most metals' empty p shells aren't projected on, so their neighbours' counts and shares take in part of that weight.", "These states are calculated without spin–orbit coupling, which would split Te 5p."], "caution": "The crystal's structure or ground state is in some doubt; see the notes after the results.", "values": {"filled_shells": {"Ag 4d": {"electrons_per_atom": 9.9, "centre_eV": -4.36, "lower_mark_eV": -5.1, "upper_mark_eV": -3.3}, "Te 5s": {"electrons_per_atom": 1.9, "centre_eV": -11.65, "lower_mark_eV": -13.6, "upper_mark_eV": -6.8}, "Te 5p": {"electrons_per_atom": 4.2, "centre_eV": -3.42, "lower_mark_eV": -6.7, "upper_mark_eV": -0.9}}, "states_at_the_fermi_level_per_eV_per_atom": 0.41, "mean_states_per_eV_per_atom_in_ranges_from_the_fermi_level": {"−1.5 to 0 eV": 0.5, "−0.3 to 0 eV": 0.29, "0 to 0.3 eV": 0.48, "0 to 1.5 eV": 0.42}, "shares_at_the_fermi_level_percent": {"Te 5p": 83, "Ag 4d": 7, "Te 5s": 3, "the rest": 7}, "states_at_the_fermi_level_per_eV_per_atom_of_its_element": {"Ag 4d": 0.11, "Te 5s": 0.017, "Te 5p": 0.46}}, "structure": {"cell": {"a": 4.359, "c": 11.896}, "sites": [["Ag", "2a", 0, 0, 0], ["Te", "2b", 0, 0, 0.5], ["Te", "4e", 0, 0, 0.2465]], "relaxed_in": "r²SCAN+rVV10", "starting_structure": "a calculated one from the Alexandria database"}, "ground_state": {"method": "r²SCAN+rVV10", "program": "our DFT code", "energy_above_hull_meV_per_atom": 38, "magnetic_order": "none"}, "notes_on_the_results": {"notes": ["Within 1.5 eV of the Fermi level the density of states, per eV and atom and averaged over about 0.1 eV, is highest (0.71) at −1.30 eV. Within 1.5 eV of the Fermi level it is lowest (0.26) at −0.15 eV.", "The remaining notes are on the crystal's structure and ground state.", "The crystal's relaxation began in space group Immm with 4 atoms in the primitive cell, and ended within 0.03 Å of the higher symmetry of space group I4/mmm.", "Another structure of this formula, one from the Materials Project in space group Im-3m, lies 28 meV per atom below the crystal."]}, "run_times": {"this_property": ["Our DFT code, r²SCAN+rVV10 single point with density of states (4 atoms, 9×9×9 k-mesh, 16×16×16 k-mesh for the density of states): 25 s on 16 vCPUs (Intel Xeon)."]}}